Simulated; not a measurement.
{"material": "amorphous SiO₂/largely crystalline HfO₂ with an oxide layer of 75% Nb and 25% La", "family": "dipole layers between amorphous silica and largely crystalline hafnia", "design": {"dopant": "Nb", "codopant": "La", "share": 25}, "added_cations_1e14_per_cm2": {"La": 1.81, "Nb": 5.44}, "method": "Learned potentials made this structure. NEP89 quenched the two films, and PET-MAD relaxed them, and then, with every mass set to 25 u, melted the middle of the stack at 5000 K, held it at 3200 K for 4.5 ps, cooled it to 1400 K in 9 ps and then to 100 K, and relaxed it. r²SCAN at 500 eV (PAW, Γ point, dipole correction) then relaxed it for up to 12 steps, towards 0.12 eV/Å. Atoms tagged 0 stayed where the potentials put them, and those tagged 2 moved as one body. The undoped stacks' and crystalline oxides' values were calculated beforehand in the DFT code, with the same PAW files. A threshold shift is the vacuum step of a blank, which is the same stack with a layer of HfO₂, less this stack's.", "check_against_measurements": "This method missed its check: for six elements, differences between mean shifts were 0.32 V off, where 0.25 was allowed and predicting no change gives 0.44. That supports a large change's direction, and not its size. The other quantities are unchecked. No measured shift was compared for Nb.", "limits": "There is no silicon channel, gate metal or fixed charge, and the layer was put at the interface by hand. The potentials have no explicit long-range electrostatics. PET-MAD's energies favour large dipoles more than r²SCAN's do, so it probably exaggerates differences between layers. The slab's free faces can set its gap. The melt's height is fixed by an assumed volume for each oxide, which the added thickness mostly repeats.", "note": "This is one small glass. Its step scatters from glass to glass by 0.6 to 1.2 V, depending on the layer, so only the mean of many is a prediction. A state's shares are as the DFT code divides it among the atoms, and another division would give other shares.", "zero_of_the_shifts": "The blank only adds HfO₂ to HfO₂, which should shift nothing, yet its vacuum step lies 0.26 ± 0.05 V from that of the stack with no layer, for an unknown cause. So the zero of these shifts is unsure by about that much, and those from the blank were mostly more negative than the measured ones. This layer's mean shift is negative from the blank and positive from the stack with no layer, so the calculation doesn't show which way it moves a threshold.", "threshold_shift_of_all_cells_V": {"mean": -0.256, "standard_error": 0.071, "cells": 127, "mean_from_the_stack_with_no_layer": 0.009}, "r2SCAN": {"vacuum_step_hafnia_less_silica_eV": -1.791, "slab_gap_eV": 2.926, "highest_filled_state_shares": {"O": 0.94, "Si": 0.02, "Hf": 0.0, "Nb": 0.0, "La": 0.03}, "lowest_empty_state_shares": {"O": 0.33, "Si": 0.0, "Hf": 0.06, "Nb": 0.62, "La": 0.0}, "threshold_shift_V": 0.689, "largest_force_left_eV_per_angstrom": 0.092, "dopants": {"La": {"effective_coordination_number": 5.1, "oxygen_bond_angstrom": 2.388, "share_of_its_oxygens_on_Si": 0.25, "share_of_its_oxygens_on_Hf": 0.33}, "Nb": {"effective_coordination_number": 5.3, "oxygen_bond_angstrom": 1.965, "share_of_its_oxygens_on_Si": 0.0, "share_of_its_oxygens_on_Hf": 0.83}}, "Si_O_Si_bridges": 46, "oxygens_on_one_Si": 4, "O_O_bonds": 0}, "structure_from_the_learned_potentials": {"cell_angstrom": [10.5, 10.5, 30.0], "elements": "O Si O Si O O Si Si O Si O Si O O O O Si O O O O Si Si O O O Si O O O O O Si O O O O Si O O O O Si O O Si Si Si O O O Si O O Si O O O O O O Si Si O O O O O Si Si Si Si O O O O O Hf O Hf O Hf O O O O Hf O O O Hf O O O Hf Hf O O O O O Hf O O O Hf O O O O O Hf Hf Hf Hf Hf Hf O O Hf O O O O Hf Hf O Hf O O Hf O Hf O O O O Hf Hf Hf O O O O O O O O O Nb Nb Nb La O O Nb O O Nb O O La O O Nb O O O O O", "tags": "11000111100000111010100001100110101010001001010000001100100111111111110012121112111122121221121111122122122212211212212221221212222211112212121111111111111111111111111111", "positions_angstrom": [[10.323, 10.414, 12.181], [7.037, 2.116, 11.426], [5.775, 4.204, 5.676], [0.482, 7.724, 6.32], [7.397, 4.171, 7.686], [2.79, 3.665, 10.093], [5.434, 10.242, 11.057], [4.033, 7.713, 11.882], [6.848, 3.455, 12.315], [7.151, 4.893, 6.239], [1.87, 5.605, 8.555], [2.647, 4.184, 8.565], [4.549, 8.046, 6.577], [10.038, 4.964, 7.551], [7.028, 2.482, 9.817], [6.931, 5.295, 10.603], [6.282, 6.602, 9.967], [0.224, 9.252, 5.775], [7.513, 7.668, 9.872], [6.677, 8.81, 7.69], [5.759, 1.135, 11.786], [1.114, 0.074, 6.228], [10.056, 5.0, 5.92], [2.691, 8.866, 8.481], [0.391, 0.531, 7.596], [0.863, 6.357, 12.243], [1.81, 3.46, 11.382], [0.072, 7.45, 7.895], [1.223, 1.496, 5.447], [10.037, 6.173, 9.977], [2.098, 5.597, 20.956], [8.544, 4.627, 5.415], [2.77, 9.461, 9.948], [0.797, 4.043, 5.439], [1.493, 1.9, 11.618], [3.434, 2.932, 5.731], [6.722, 10.026, 10.078], [5.918, 7.465, 7.208], [4.088, 4.281, 7.83], [10.306, 6.548, 5.437], [3.378, 6.811, 13.078], [8.363, 1.619, 7.781], [0.286, 5.98, 8.576], [0.344, 4.054, 11.052], [2.669, 10.062, 6.281], [7.321, 4.987, 12.151], [9.507, 0.617, 8.403], [7.537, 9.067, 9.036], [5.611, 6.534, 8.501], [2.092, 7.518, 6.268], [8.942, 9.605, 8.508], [4.738, 3.371, 6.634], [8.337, 1.45, 12.084], [9.912, 1.229, 9.864], [7.131, 2.637, 8.171], [1.788, 3.089, 7.693], [8.906, 5.314, 12.273], [5.706, 2.26, 7.404], [6.842, 6.506, 6.272], [6.605, 5.776, 13.363], [4.126, 10.334, 10.122], [0.497, 0.758, 10.993], [2.036, 5.8, 13.236], [5.03, 6.886, 10.951], [2.41, 4.303, 12.643], [2.791, 8.277, 11.046], [5.037, 9.054, 12.217], [1.459, 10.296, 10.154], [9.049, 0.376, 13.119], [10.254, 5.51, 11.427], [1.808, 2.898, 6.055], [3.081, 8.616, 6.915], [2.53, 1.783, 16.152], [2.058, 9.082, 24.581], [5.494, 2.878, 20.611], [5.559, 9.08, 24.576], [2.59, 7.082, 16.67], [0.299, 7.031, 20.462], [0.821, 6.063, 18.798], [3.81, 2.682, 24.143], [2.023, 8.192, 20.726], [3.749, 1.72, 20.442], [2.011, 2.794, 20.648], [1.973, 4.385, 17.181], [3.812, 4.152, 22.752], [7.311, 4.151, 22.761], [3.625, 3.426, 16.566], [2.068, 6.639, 24.525], [2.223, 0.22, 20.913], [0.308, 4.155, 22.764], [7.308, 2.678, 24.147], [6.976, 3.401, 15.703], [5.528, 0.265, 20.886], [9.058, 6.638, 24.532], [3.758, 7.106, 20.577], [0.07, 1.837, 20.464], [9.012, 8.05, 20.143], [0.78, 0.754, 18.927], [9.149, 5.685, 20.932], [2.062, 3.831, 24.572], [7.313, 1.426, 22.561], [5.579, 9.537, 19.13], [3.817, 6.68, 22.566], [0.301, 1.429, 22.566], [8.843, 2.33, 17.417], [5.562, 5.269, 23.049], [0.306, 9.4, 22.767], [7.312, 6.678, 22.57], [3.899, 5.839, 19.018], [3.807, 9.4, 22.76], [9.057, 3.829, 24.58], [5.933, 5.036, 15.114], [1.981, 4.388, 19.294], [3.81, 7.931, 24.153], [0.838, 6.067, 16.613], [0.308, 7.934, 24.16], [9.059, 5.27, 23.056], [9.007, 0.471, 20.889], [5.56, 1.386, 24.513], [7.309, 7.93, 24.157], [3.808, 1.425, 22.561], [0.172, 3.47, 19.079], [7.311, 9.398, 22.762], [5.56, 6.636, 24.526], [7.252, 1.562, 20.385], [0.307, 2.682, 24.151], [6.847, 3.086, 18.587], [5.56, 0.014, 23.044], [0.311, 6.681, 22.575], [9.057, 9.082, 24.585], [2.057, 0.018, 23.049], [5.556, 3.828, 24.573], [7.414, 6.84, 20.414], [7.328, 5.373, 18.995], [5.037, 9.212, 17.077], [7.154, 8.157, 18.51], [2.057, 1.39, 24.517], [9.057, 0.018, 23.05], [4.351, 7.106, 17.293], [2.062, 5.271, 23.05], [5.615, 6.951, 15.698], [9.055, 1.387, 24.524], [7.058, 0.445, 15.726], [3.8, 0.412, 18.871], [0.442, 8.642, 18.912], [4.099, 10.217, 14.852], [8.758, 2.919, 20.337], [2.13, 9.875, 17.16], [1.372, 5.746, 14.702], [9.072, 8.533, 18.094], [3.726, 0.21, 16.519], [8.825, 3.947, 18.498], [0.215, 1.11, 16.396], [5.572, 5.484, 20.869], [5.646, 8.028, 20.585], [6.981, 1.859, 16.785], [3.775, 3.28, 18.839], [9.144, 10.125, 17.36], [5.502, 4.367, 19.271], [3.719, 8.399, 18.956], [4.212, 4.214, 14.87], [6.231, 9.071, 14.58], [9.565, 4.895, 17.14], [9.781, 7.466, 16.768], [1.99, 9.71, 19.23], [9.696, 1.043, 14.448], [6.851, 0.555, 18.651], [4.981, 1.818, 16.829], [5.156, 4.887, 17.234], [8.017, 9.675, 13.426]]}, "structure_after_r2SCAN": {"cell_angstrom": [10.5, 10.5, 30.0], "elements": "O Si O Si O O Si Si O Si O Si O O O O Si O O O O Si Si O O O Si O O O O O Si O O O O Si O O O O Si O O Si Si Si O O O Si O O Si O O O O O O Si Si O O O O O Si Si Si Si O O O O O Hf O Hf O Hf O O O O Hf O O O Hf O O O Hf Hf O O O O O Hf O O O Hf O O O O O Hf Hf Hf Hf Hf Hf O O Hf O O O O Hf Hf O Hf O O Hf O Hf O O O O Hf Hf Hf O O O O O O O O O Nb Nb Nb La O O Nb O O Nb O O La O O Nb O O O O O", "tags": "11000111100000111010100001100110101010001001010000001100100111111111110012121112111122121221121111122122122212211212212221221212222211112212121111111111111111111111111111", "positions_angstrom": [[10.387, 10.467, 12.139], [7.05, 2.158, 11.42], [5.775, 4.204, 5.676], [0.482, 7.724, 6.32], [7.397, 4.171, 7.686], [2.847, 3.684, 10.092], [5.451, 10.283, 11.015], [4.086, 7.747, 11.842], [6.833, 3.499, 12.299], [7.151, 4.893, 6.239], [1.87, 5.605, 8.555], [2.647, 4.184, 8.565], [4.549, 8.046, 6.577], [10.038, 4.964, 7.551], [7.008, 2.488, 9.812], [6.997, 5.284, 10.531], [6.307, 6.594, 9.951], [0.224, 9.252, 5.775], [7.514, 7.684, 9.88], [6.677, 8.81, 7.69], [5.81, 1.133, 11.815], [1.114, 0.074, 6.228], [10.056, 5.0, 5.92], [2.691, 8.866, 8.481], [0.391, 0.531, 7.596], [0.9, 6.381, 12.194], [1.871, 3.49, 11.38], [0.072, 7.45, 7.895], [1.223, 1.496, 5.447], [10.024, 6.17, 9.968], [2.301, 6.266, 20.836], [8.544, 4.627, 5.415], [2.799, 9.498, 9.922], [0.797, 4.043, 5.439], [1.549, 1.931, 11.616], [3.434, 2.932, 5.731], [6.737, 10.058, 10.053], [5.918, 7.465, 7.208], [4.088, 4.281, 7.83], [10.306, 6.548, 5.437], [3.42, 6.873, 13.036], [8.363, 1.619, 7.781], [0.286, 5.98, 8.576], [0.412, 4.073, 11.018], [2.669, 10.062, 6.281], [7.368, 5.005, 12.086], [9.507, 0.617, 8.403], [7.537, 9.067, 9.036], [5.611, 6.534, 8.501], [2.092, 7.518, 6.268], [8.942, 9.605, 8.508], [4.738, 3.371, 6.634], [8.382, 1.528, 12.046], [9.942, 1.262, 9.843], [7.131, 2.637, 8.171], [1.788, 3.089, 7.693], [8.959, 5.256, 12.258], [5.706, 2.26, 7.404], [6.842, 6.506, 6.272], [6.67, 5.938, 13.197], [4.147, 10.392, 10.086], [0.552, 0.811, 10.952], [2.093, 5.872, 13.189], [5.064, 6.874, 10.941], [2.443, 4.348, 12.648], [2.844, 8.321, 11.019], [5.081, 9.091, 12.165], [1.501, 10.349, 10.114], [9.174, 0.523, 13.087], [10.292, 5.509, 11.405], [1.808, 2.898, 6.055], [3.081, 8.616, 6.915], [2.684, 2.333, 16.046], [2.262, 9.786, 24.456], [5.712, 3.516, 20.499], [5.762, 9.784, 24.452], [2.761, 7.606, 16.471], [0.484, 7.677, 20.324], [1.006, 6.664, 18.684], [4.013, 3.386, 24.018], [2.218, 8.853, 20.589], [3.949, 2.336, 20.312], [2.212, 3.431, 20.554], [2.173, 4.943, 17.134], [4.015, 4.856, 22.628], [7.514, 4.855, 22.636], [3.792, 3.933, 16.522], [2.271, 7.343, 24.401], [2.374, 0.89, 20.786], [0.511, 4.859, 22.64], [7.511, 3.382, 24.023], [7.156, 3.922, 15.63], [5.726, 0.914, 20.748], [9.261, 7.342, 24.408], [3.948, 7.725, 20.435], [0.3, 2.448, 20.324], [9.19, 8.689, 19.999], [0.961, 1.345, 18.779], [9.34, 6.355, 20.818], [2.266, 4.535, 24.448], [7.516, 2.13, 22.437], [5.754, 10.13, 18.985], [4.02, 7.384, 22.442], [0.504, 2.133, 22.442], [9.033, 2.861, 17.289], [5.765, 5.973, 22.924], [0.509, 10.104, 22.643], [7.515, 7.382, 22.446], [4.094, 6.419, 18.896], [4.011, 10.104, 22.636], [9.26, 4.533, 24.456], [6.058, 5.505, 15.029], [2.17, 4.999, 19.206], [4.013, 8.635, 24.029], [1.003, 6.57, 16.498], [0.512, 8.638, 24.036], [9.262, 5.974, 22.932], [9.209, 1.111, 20.768], [5.763, 2.09, 24.388], [7.512, 8.634, 24.032], [4.011, 2.129, 22.437], [0.37, 4.059, 18.964], [7.514, 10.102, 22.638], [5.763, 7.34, 24.402], [7.458, 2.172, 20.253], [0.51, 3.386, 24.026], [7.036, 3.654, 18.452], [5.763, 0.718, 22.919], [0.514, 7.385, 22.451], [9.26, 9.785, 24.46], [2.26, 0.721, 22.925], [5.759, 4.532, 24.449], [7.603, 7.471, 20.274], [7.527, 5.944, 18.888], [5.203, 9.776, 16.915], [7.324, 8.708, 18.372], [2.26, 2.094, 24.393], [9.26, 0.722, 22.926], [4.495, 7.646, 17.15], [2.265, 5.975, 22.926], [5.732, 7.451, 15.533], [9.258, 2.091, 24.399], [7.169, 1.009, 15.51], [3.972, 0.981, 18.766], [0.619, 9.242, 18.77], [4.138, 10.754, 14.676], [8.952, 3.542, 20.208], [2.302, 10.422, 17.045], [1.458, 5.931, 14.663], [9.257, 9.086, 17.936], [3.878, 0.752, 16.356], [8.997, 4.482, 18.359], [0.394, 1.621, 16.237], [5.767, 6.142, 20.74], [5.826, 8.681, 20.458], [7.161, 2.348, 16.661], [3.974, 3.854, 18.76], [9.267, 10.68, 17.206], [5.718, 4.968, 19.156], [3.894, 8.971, 18.798], [4.345, 4.675, 14.809], [6.267, 9.555, 14.471], [9.744, 5.446, 17.02], [9.989, 8.018, 16.624], [2.173, 10.315, 19.11], [9.861, 1.309, 14.322], [7.048, 1.129, 18.514], [5.147, 2.326, 16.725], [5.34, 5.424, 17.14], [8.198, 9.812, 13.49]]}, "run_times": ["melt and quench of 2 cells with the learned potential PET-MAD, 64 runs (170 atoms): 2,543 to 5,488 s each on 4 vCPUs (AMD EPYC, Intel Xeon).", "r²SCAN relaxation, 128 runs (170 atoms): 110 to 845 s each on 16 vCPUs (AMD EPYC, Intel Xeon).", "HSE06 single point, 4 runs (170 atoms): 463 to 545 s each on 16 vCPUs (AMD EPYC)."]}